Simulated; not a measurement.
{"formula": "C9H18ClN", "space_group": "P2_1", "property": "relaxed structure and formation energy", "method": {"name": "r²SCAN+rVV10", "program": "dft", "known_error": "On molecular and organic crystals with hydrogen in our tests, none with a Hubbard U, it put 14 formation energies 0.1 eV per atom below their measured enthalpies, and made volumes 5% too small, on average. Its competing phases and elements may have used any of our builds. Put on one zero, their energies agreed within 0.13 meV per atom in nine of ten, but about one magnetic run in fifty ended in another state."}, "notes": ["A learned potential took the relaxation's first steps, and DFT finished it. No distortion of lower symmetry was looked for, except any that an order of spins or orbitals brings, so the crystal may be unstable against one.", "The hull is built from a list of measured and predicted phases of these elements, in the same method. Most of those were relaxed by a learned potential and then loosely by DFT, which in a few left the potential's cell as it was.", "The formation energy leaves out zero-point energy, which matters with so much hydrogen, and in our tests those of compounds rich in N–H bonds lay 0.06 to 0.19 eV per atom below their measured enthalpies.", "The cohesive energy is relative to free atoms, and not to free molecules.", "An organic compound can lie far above the hull and still keep, since its bonds change only over high barriers.", "The groups are judged by their atoms' distances, and leave out bonds to metals.", "A label such as C1 counts that element's sites, in the structure's order.", "The formation energy is relative to graphite, H₂ molecules, N₂ molecules and Cl₂ molecules.", "Our list of phases has no other structure of this formula, so none was compared.", "In a crystal of molecules, the gap in r²SCAN+rVV10 was typically 35 to 45% narrower than by G₀W₀ in our tests."], "structure": {"cell": {"a": 5.941, "b": 10.21, "c": 7.784, "beta": 96.29}, "sites": [["C", "2a", -0.0009, 0, 0.1195], ["C", "2a", 0.0574, 0.1471, 0.1151], ["C", "2a", 0.191, 0.578, 0.6272], ["C", "2a", 0.159, 0.5275, 0.1939], ["C", "2a", 0.2013, 0.6688, 0.9292], ["C", "2a", 0.1349, 0.9276, 0.4142], ["C", "2a", 0.2145, 0.5281, 0.0075], ["C", "2a", 0.3124, 0.6707, 0.7621], ["C", "2a", 0.4272, 0.4479, -0.0031], ["H", "2a", 0.0021, 0.5785, 0.2133], ["H", "2a", 0.0631, 0.6307, 0.5428], ["H", "2a", 0.1734, 0.3843, 0.7107], ["H", "2a", 0.1195, 0.926, 0.0865], ["H", "2a", 0.1399, 0.1908, 0.2338], ["H", "2a", 0.1542, 0.1695, 0.0078], ["H", "2a", 0.0753, 0.9015, 0.5369], ["H", "2a", 0.1471, 0.4267, 0.24], ["H", "2a", 0.2617, 0.7479, 0.0165], ["H", "2a", 0.3075, 0.5315, 0.5474], ["H", "2a", 0.2158, 0.8434, 0.3607], ["H", "2a", 0.3068, 0.7688, 0.706], ["H", "2a", 0.2513, 0.0101, 0.4335], ["H", "2a", 0.298, 0.5756, 0.2733], ["H", "2a", 0.4022, 0.3483, 0.042], ["H", "2a", 0.4791, 0.44, 0.8671], ["H", "2a", 0.4913, 0.6455, 0.7878], ["H", "2a", 0.4343, 0.9919, 0.9179], ["N", "2a", 0.0659, 0.4671, 0.7052], ["Cl", "2a", 0.3387, 0.2301, 0.6234]], "relaxed_in": "r²SCAN+rVV10", "before_relaxation": {"source": "a measured one from the Crystallography Open Database", "space_group": "P2_1", "cell": {"a": 6.068, "b": 10.726, "c": 7.874, "beta": 104.96}, "sites": [["C", "2a", 0.0196, 0, 0.107], ["C", "2a", 0.0736, 0.1405, 0.1083], ["C", "2a", 0.1476, 0.5671, 0.648], ["C", "2a", 0.1728, 0.5284, 0.2178], ["C", "2a", 0.1892, 0.6599, 0.9501], ["C", "2a", 0.1909, 0.9315, 0.4121], ["C", "2a", 0.2092, 0.5267, 0.0322], ["C", "2a", 0.28, 0.6586, 0.7874], ["C", "2a", 0.4185, 0.4491, 0.0352], ["H", "2a", 0.0332, 0.5748, 0.2165], ["H", "2a", 0.034, 0.6144, 0.5583], ["H", "2a", 0.1188, 0.3952, 0.7396], ["H", "2a", 0.1284, 0.9444, 0.0668], ["H", "2a", 0.1479, 0.1746, 0.2259], ["H", "2a", 0.1546, 0.1663, 0.0198], ["H", "2a", 0.1559, 0.9066, 0.522], ["H", "2a", 0.1586, 0.4428, 0.2568], ["H", "2a", 0.2439, 0.7299, 0.0344], ["H", "2a", 0.2553, 0.528, 0.5886], ["H", "2a", 0.265, 0.8621, 0.3676], ["H", "2a", 0.2685, 0.7435, 0.7365], ["H", "2a", 0.2935, 0.0036, 0.4339], ["H", "2a", 0.3034, 0.5689, 0.2986], ["H", "2a", 0.3977, 0.3648, 0.0765], ["H", "2a", 0.4408, 0.4448, 0.9165], ["H", "2a", 0.4432, 0.6348, 0.8213], ["H", "2a", 0.4475, 0.9876, 0.8853], ["N", "2a", 0.0253, 0.4653, 0.7209], ["Cl", "2a", 0.302, 0.2437, 0.6527]]}}, "values": {"formation_energy_eV_per_atom": -0.174, "energy_above_hull_meV_per_atom": 127, "cohesive_energy_eV_per_atom": 4.23, "band_gap_eV": 5.76, "gap_is_direct": false, "least_direct_gap_eV": 5.78, "density_g_per_cm3": 1.24, "volume_Å3_per_atom": 8.09, "magnetic_order": "none", "covalent_groups_of_non_metals_per_formula_unit": {"C9H18N": 1}, "dimensions_of_bonding": 0, "is_polar": true, "nearest_neighbours_Å": {"H–N": 1.06, "C–H": 1.09, "C–C": 1.52, "H–Cl": 2.01}, "neighbours": {"C1": "1 H at 1.09 Å, 1 N at 1.50 Å and 2 C at 1.54 and 1.55 Å", "C2 and C8": "2 H at 1.09 Å (106 to 110° apart) and 2 C at 1.52 to 1.55 Å (C–C–C 86 to 111°)", "C3": "2 H at 1.09 Å (108° apart), 1 N at 1.52 Å and 1 C at 1.53 Å (N–C–C 114°)", "C4 and C9": "3 H at 1.09 to 1.10 Å and 1 C at 1.52 Å", "C5": "1 H at 1.09 Å and 3 C (1 at 1.52, 1 at 1.55 and 1 at 1.56 Å)", "C6": "3 H at 1.09 Å and 1 N at 1.49 Å", "C7": "4 C (2 at 1.52, 1 at 1.55 and 1 at 1.56 Å)", "H1, H2, H4, H5, H6, H7, H8, H9, H10, H11, H12, H13, H14, H15, H16, H17 and H18": "1 C at 1.09 to 1.10 Å", "H3": "1 N at 1.06 Å, facing 1 Cl at 2.01 Å (N–H···Cl 158°)", "N": "1 H at 1.06 Å and 3 C (1 at 1.49, 1 at 1.50 and 1 at 1.52 Å)", "Cl": "1 H at 2.01 Å"}, "lowest_mixture_of_other_formulas": [{"formula": "CH4", "space_group": "I-43m", "share_of_atoms": 0.603, "formation_energy_eV_per_atom": -0.258, "structure_is_from": "the Materials Project"}, {"formula": "NH4Cl", "space_group": "P-43m", "share_of_atoms": 0.207, "formation_energy_eV_per_atom": -0.706, "structure_is_from": "the Materials Project"}, {"formula": "C", "share_of_atoms": 0.19}], "energy_above_that_mixture_meV_per_atom": 127}, "measured": ["Measured at 150 K: a = 6.068 Å, b = 10.726 Å, c = 7.874 Å and β = 104.96° (Faraldos et al., Organic letters, 2011; COD 1501907). The relaxed volume is 5.2% smaller. In the measured cell, the relaxed fractional coordinates put the farthest atom 0.54 Å from its measured place."], "notes_on_the_results": {"notes": ["Its volume ends 5% smaller than in the measured structure from which it began. The calculation leaves out thermal and zero-point expansion.", "The strongest bonds, judged by their lengths, form separate C₉H₁₈N groups and single Cl atoms, and the shortest contact between those is H–Cl at 2.01 Å. Between atoms other than H it is N–Cl at 3.02 Å.", "No moments survive from a start with parallel spins.", "The band gap is indirect, from the zone-boundary point k = (0.5, 0, −0.5) to Γ. The least direct gap lies at Γ. Here k is in the reciprocal axes of the conventional cell."]}, "run_times": {"relaxation_and_ground_state": ["The learned potential PET-MAD, first guess at the structure, which DFT may not use (58 atoms): 43 s on 4 vCPUs (AMD EPYC).", "r²SCAN+rVV10 single point (58 atoms, 20 k-points, spin-polarised): 17 s on 16 vCPUs (AMD EPYC).", "r²SCAN+rVV10 relaxation, 3 runs (58 atoms): from 15 s (24 k-points, 2 steps) to 39 s (20 k-points, 16 steps) on 16 vCPUs (AMD EPYC), summing to 82 s.", "r²SCAN+rVV10 single point with band energies, 2 runs (58 atoms, 24 k-points): 16 s (bands at 20 k-points) and 35 s (bands at 75 k-points) on 16 vCPUs (AMD EPYC).", "Together these used 43 vCPU-minutes."]}}